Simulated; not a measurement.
{"formula": "Mo3Pt", "space_group": "Pm-3n", "property": "Bader charges", "method": {"name": "r²SCAN, with Bader's analysis of the density", "program": "our DFT code", "known_error": "In our tests on over 100 crystals, our DFT code's and VASP's mean charges of an element differed by 0.01 e in the median, and by about 0.3 e at most, in perchlorates, where our DFT code's match a calculation with all the electrons."}, "notes": ["A Bader charge is not an oxidation state: in a salt it's usually smaller, and in an alloy it also counts how the atoms share the space.", "Our own script averages the atoms' charges, and gives any maximum of the density on a bond between two like atoms of a non-metal or metalloid to those atoms.", "Electrons between the atoms, as in an electride, count as an atom's unless the density has a maximum there.", "The values leave out spin–orbit coupling."], "caution": "The crystal's structure or ground state is in some doubt; see the notes after the results.", "values": {"mean_charges_e": {"Mo": 0.48, "Pt": -1.43}, "mean_basin_volumes_Å3": {"Mo": 14.3, "Pt": 18.9}}, "structure": {"cell": {"a": 4.985}, "sites": [["Mo", "6c", 0.25, 0, 0.5], ["Pt", "2a", 0, 0, 0]], "relaxed_in": "r²SCAN", "starting_structure": "a calculated one from the Materials Project"}, "ground_state": {"method": "r²SCAN", "program": "our DFT code", "energy_above_hull_meV_per_atom": 70, "magnetic_order": "none"}, "notes_on_the_results": {"notes": ["The remaining notes are on the crystal's structure and ground state.", "Learned potentials relaxed some other structures of this formula and put them higher, and DFT didn't calculate them, so one may still be lower."]}, "run_times": {"this_property": ["Our DFT code, r²SCAN single point with Bader charges (8 atoms, 686 k-points): 26 s on 4 vCPUs (Intel Xeon)."]}}